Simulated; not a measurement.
{"formula": "K3MgIn3Cl8", "space_group": "R-3m", "property": "relaxed structure and formation energy", "method": {"name": "r²SCAN+rVV10", "program": "dft"}, "notes": ["A learned potential took the relaxation's first steps, and DFT finished it. No distortion of lower symmetry was looked for, except any that an order of spins or orbitals brings, so the crystal may be unstable against one.", "The hull is built from a list of measured and predicted phases of these elements, in the same method. Most of those were relaxed by a learned potential and then loosely by DFT, which in a few left the potential's cell as it was.", "A label such as Cl1 counts that element's sites, in the structure's order.", "The formation energy is relative to bcc K, hcp Mg, fcc In and Cl₂ molecules.", "Our list of phases has no other structure of this formula, so none was compared.", "The gap of a halide in r²SCAN+rVV10 is typically 25 to 35% too narrow, by our tests."], "structure": {"cell": {"a": 8.681, "c": 21.872}, "sites": [["K", "9d", 0.5, 0, 0.5], ["Mg", "3b", 0, 0, 0.5], ["In", "9e", 0.5, 0, 0], ["Cl", "6c", 0, 0, 0.2464], ["Cl", "18h", 0.1383, 0.8617, 0.5671]], "relaxed_in": "r²SCAN+rVV10", "before_relaxation": {"source": "a calculated one from the Alexandria database", "space_group": "R-3m", "cell": {"a": 8.891, "c": 22.068}, "sites": [["K", "9d", 0.5, 0, 0.5], ["Mg", "3b", 0, 0, 0.5], ["In", "9e", 0.5, 0, 0], ["Cl", "6c", 0, 0, 0.247], ["Cl", "18h", 0.1369, 0.8631, 0.567]]}}, "values": {"formation_energy_eV_per_atom": -1.712, "energy_above_hull_meV_per_atom": 86, "cohesive_energy_eV_per_atom": 3.25, "band_gap_eV": 3.4, "gap_is_direct": false, "least_direct_gap_eV": 3.43, "density_g_per_cm3": 2.69, "volume_Å3_per_atom": 31.72, "magnetic_order": "none", "dimensions_of_bonding": 3, "is_polar": false, "nearest_neighbours_Å": {"Mg–Cl": 2.55, "K–Cl": 3.05, "In–Cl": 3.15}, "neighbours": {"K": "6 Cl (2 at 3.05 and 4 at 3.11 Å) [KCl₆ octahedron, angles 71 to 109°]", "Mg": "6 Cl at 2.55 Å [MgCl₆ octahedron]", "In": "6 Cl (2 at 3.15 and 4 at 3.18 Å) [InCl₆ octahedron, angles 69 to 111°]", "Cl1": "3 K at 3.05 Å and 3 In at 3.15 Å", "Cl2": "1 Mg at 2.55 Å, 2 K at 3.11 Å and 2 In at 3.18 Å"}, "lowest_mixture_of_other_formulas": [{"formula": "KInCl3", "space_group": "P-3", "share_of_atoms": 0.333, "formation_energy_eV_per_atom": -1.758, "structure_is_by_analogy": true}, {"formula": "KMgCl3", "space_group": "Pnma", "share_of_atoms": 0.333, "formation_energy_eV_per_atom": -2.292, "structure_is_from": "Alexandria"}, {"formula": "K3InCl6", "space_group": "P2_1/c", "share_of_atoms": 0.222, "formation_energy_eV_per_atom": -2.017, "structure_is_from": "the Materials Project"}, {"formula": "In", "share_of_atoms": 0.111}], "energy_above_that_mixture_meV_per_atom": 86}, "notes_on_the_results": {"notes": ["Through its 6 Cl, Mg shares edges with 6 In. Through its 6 Cl, In shares edges with 2 Mg and 4 In. That count leaves out K.", "No moments survive from a start with parallel spins.", "The band gap is indirect, from the zone-boundary point k = (0, 0, 1.5) to the zone-boundary point k = (0.5, 0, 0.5). The least direct gap lies at the zone-boundary point k = (0.5, 0, 0.5). Here k is in the reciprocal axes of the conventional cell."], "on_the_method": {"known_error": "On compounds with a large volume per atom in our tests, it missed measured formation enthalpies by 0.06 eV per atom and volumes by 1.7% on average. Its competing phases and elements may have used any of our builds. Put on one zero, their energies agreed within 0.13 meV per atom in nine of ten, but about one magnetic run in fifty ended in another state."}}, "run_times": {"relaxation_and_ground_state": ["The learned potential PET-MAD, first guess at the structure, which DFT may not use (15 atoms): 15 s on 4 vCPUs (AMD EPYC).", "r²SCAN+rVV10 single point (15 atoms, 3×3×3 k-mesh, spin-polarised): 10 s on 4 vCPUs (AMD EPYC).", "r²SCAN+rVV10 relaxation, 2 runs (15 atoms): 9 s (108 k-points, 2 steps) and 14 s (3×3×3 k-mesh, 6 steps) on 16 vCPUs (Intel Xeon).", "r²SCAN+rVV10 single point with band energies, 2 runs (15 atoms, 3×3×3 k-mesh): 9 s (bands at 37 k-points) and 13 s (bands at 28 k-points) on 16 vCPUs (Intel Xeon).", "Together these used 14 vCPU-minutes."]}}